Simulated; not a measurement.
{"title": "First ligand exchange, on Si(100)-(2×1), with one OH and one H on each dimer, and every OH on the same side of the row: AlMe₂(OiPr) monomer binds at O–H and loses Me as CH₄", "sort": "first ligand exchange", "process": "Steps of this sort occur in a precursor's half-cycle of atomic layer deposition. These molecules and this surface are one of many combinations that were calculated for comparison, and need not be a working process.", "equation": "O–H* + AlMe₂(OiPr) → O–AlMe(OiPr)* + CH₄", "notation": "A star marks what is bound to the surface. Me is methyl and OiPr is isopropoxo. AlMe₂(OiPr) arrives as a monomer. Such compounds can form dimers or chains, and the energies leave out what it takes to part those.", "surface": "Si(100)-(2×1), with one OH and one H on each dimer, and every OH on the same side of the row", "molecules": ["AlMe₂(OiPr), isopropoxodimethylaluminium (DMAI)", "CH₄, methane"], "series": [{"series": "on several surfaces: AlMe₂(OiPr) monomer binds at X–H and loses Me as CH₄", "what_changes": "the surface", "here": "Si(100)-(2×1), with one OH and one H on each dimer, and every OH on the same side of the row"}, {"series": "on Si(100)-(2×1), with one OH and one H on each dimer, and every OH on the same side of the row: a precursor of Al binds at O–H and loses Me as CH₄", "what_changes": "the rest of the precursor", "here": "AlMe₂(OiPr) monomer"}, {"series": "on Si(100)-(2×1), with one OH and one H on each dimer, and every OH on the same side of the row: AlMe₂(OiPr) monomer loses one Me after another, the first as it arrives from the gas", "what_changes": "the number of ligands already lost", "here": 0}], "method": {"slab": "The slab was cut from the bulk crystal, with 7 atomic layers and an H-capped back. The lowest 2 layers and their H are held. The best arrangements from annealing with the learned potential PET-MAD-S were at most 0.01 eV lower in DFT. The cell has r²SCAN+rVV10's own lattice constants. For this record DFT relaxed all but the 32 held atoms of the slab's 84 (Si₅₆H₂₄O₄), in a periodic cell of 10.87 by 10.87 Å at 90° (1.18 nm²) that is 27.5 Å high. Any DFT that went into making the slab beforehand, as for its lattice constants, was done in our DFT code, another plane-wave PAW code.", "dft": "Plane-wave PAW DFT in VASP 6.6.1, with a cutoff of 500 eV, a 2×2 mesh of k-points shifted from Γ by 0.5 and 0.5 of a step, Gaussian smearing of 0.01 eV and a dipole correction. Each gas is one molecule in a box, at the same cutoff. The PAW datasets are VASP's Al, C_GW_new, H_GW, O_GW_new and Si, whose projectors are applied in real space on slabs. Structures were converged on r²SCAN+rVV10's own forces, to 0.03 eV/Å unless a doubt says otherwise, by our optimiser, in which a learned potential only chooses the next point. Each energy is then a single point from a fresh start, with its total moment held at a whole number. Where a closed shell on a slab had orbitals that polarise easily, or a narrow gap, a start with opposed moments was tried too, and a triplet if that won, if the gap was narrow or, in r²SCAN+rVV10, if one atom had filled and empty levels close together. A molecule with a small gap was tried at other total moments. Other methods began from r²SCAN+rVV10's moments, and on a slab kept an open shell's total. The lowest state is given, and that search can miss a lower one. The values in HSE06-D3(BJ), rev-vdW-DF2 and RPBE are such single points on r²SCAN+rVV10's structures, and not those methods' own minima or saddles. RPBE has no dispersion term, so can put a state that dispersion binds, as it does a large adsorbed molecule, far too high. Short launches in RPBE start each run, seed its spins, and print the charges of r²SCAN+rVV10's orbitals, which they then hold still. Their energies and forces, of which VASP can warn, aren't used.", "search": "Paths were searched with the potential PET-MAD (PET-MAD-S 1.6, learned from r²SCAN without spin), with D3(BJ) added. From 4 choices of reacting atoms it relaxed 208 poses with the bonds half made, tried to climb from 32 of them to saddles, and drove the bonds from 20 other starts, and found 51 paths, repeats included. The choices were of these sorts: at an OH bonded to one Si, with that group's own hydrogen; at an OH bonded to one Si, with that group's own hydrogen, from a start that also touches an OH bonded to one Si. A second learned potential made 178 further searches for saddles and relaxed 200 poses of the adsorbed gas. The path that is given began as the second potential's proposal. 10 of the lowest paths were then tried in DFT. The record gives one that runs downhill from the gas if there is one, and otherwise the lowest, preferring those without side reactions. Each saddle has a negative curvature in DFT, and was followed down on both sides. A lower path, or another reaction altogether, may exist. Any barrier between the gas and the path's start wasn't searched for in DFT.", "clusters": "A value “on a cluster” is the slab's in HSE06-D3(BJ), plus the named method's less HSE06-D3(BJ)'s on C5H21AlO3Si3, which is cut from each structure around the reacting atoms, with H on its 6 cut bonds. A gas is its own cluster. Those runs are PySCF's, all-electron and scalar-relativistic (X2C), with density fitting and no counterpoise correction. The functionals are in x2c-TZVPPall with added diffuse functions, and the VV10 and rVV10 terms are evaluated on densities that were converged without them. Whatever the cluster leaves out, such as most of a molecule's binding by dispersion, stays the hybrid's. As a test of the cut, the change from r²SCAN+rVV10 to HSE06-D3(BJ) in the barrier differs by 0.00 eV between cluster and slab, or 0% of that value. In six other cases, ωB97M-V's values on a cluster lay a mean 0.07 eV (6%) from its values on the whole slab in our DFT code, mostly binding more, and 0.19 eV (25%) for one adsorption.", "zero_point_terms": "They are harmonic, from the vibrations of 16 atoms at and around the reacting bonds, with all the others held. Each is for r²SCAN+rVV10's own states, and needn't suit a method whose value is between others. None is given for a value whose free molecule isn't wholly among those atoms. DFT's are from central differences of 0.03 Å, which soften the turning of an X–H, so that a free H₂'s or HF's reads up to about 200i cm⁻¹. "}, "known_errors": ["This sort of step missed our check against measurements. Against 4 measured apparent activation energies, of silanes with silica's OH and of water with Al–CH₃, with zero-point terms added, r²SCAN+rVV10 was off by 0.27 eV on average (31% of their mean size), and too low in 2. On the same structures the error was 0.26 eV (30%) in HSE06-D3(BJ), 0.28 eV (33%) in rev-vdW-DF2, 0.48 eV (56%) in RPBE. Of 5 differences over 0.3 eV between those cases, r²SCAN+rVV10 had the right sign in 3, and was off by 0.45 eV (55%) on average. One reference was measured in supercritical CO₂, and one is our slope through two measured rates. No barrier of a metal precursor, or on a nitride, was checked. As a rough test of energies, one molecule's ligand exchanges in r²SCAN+rVV10 released this share of a whole cycle's measured heat, which includes the film's condensation: 72% for Al₂O₃. These checks, and any counts of repeated searches, are from calculations in our DFT code, another code. On our DFT code's structures for 81 cases, VASP's barriers and energies differed from that code's by a mean 0.016 eV in r²SCAN+rVV10 (1.4% of their mean size), by 0.009 eV or less in HSE06-D3(BJ) and RPBE (under 1%), and by 0.031 eV in rev-vdW-DF2 (3%). In the 38 quickest of 64 cases that were repeated whole, r²SCAN+rVV10's values differed by a median 0.013 eV (1%). But three of those searches ended with another path or site, and had values up to fourfold, or 1.5 eV, apart.", "In 97 random steps of this kind, searched with one potential, a second search with twice the tries found a path more than 0.1 eV lower, or one with no barrier, in 16, where barriers averaged 0.9 eV. Three slower ones hadn't ended, and neither search can find a mechanism that wasn't among its routes.", "In our DFT code, a finer k-mesh moved barriers and reaction energies by under 0.01 eV on average (under 1%), and by 0.17 eV at most.", "Energies are electronic ones, extrapolated to no smearing, with no zero-point, thermal or entropy terms and no spin–orbit coupling. They hold for this slab and coverage, and the slab's size wasn't varied for this case."], "reacting_bonds": {"site_and_mechanism": "at an OH bonded to one Si, with that group's own hydrogen, from a start that also touches an OH bonded to one Si (as the search began, since a pair that it drew together doesn't meet on the path)", "bonds_to_form": ["H82–C86", "Al85–O81"], "bonds_to_break": ["O81–H82", "Al85–C86"], "pairs_that_the_search_drew_together": ["Al85–O75"]}, "outcome": "One saddle was found on the path.", "values": [{"quantity": "barrier", "definition": "The energy of the saddle less that of the path's start.", "eV": {"r²SCAN+rVV10": 0.74, "HSE06-D3(BJ)": 0.78, "rev-vdW-DF2": 0.74, "RPBE": 0.57, "ωB97M-V on a cluster": 0.91}, "agreement": "The slab's 3 methods with dispersion span 0.04 eV, or 5% of r²SCAN+rVV10's value.", "zero_point_term_to_add_eV": {"r²SCAN+rVV10": -0.1}}, {"quantity": "saddle's energy from the gas", "definition": "The energy of the saddle less that of the reactants apart. It's negative where the saddle lies below the gas's level.", "eV": {"r²SCAN+rVV10": -1.01, "HSE06-D3(BJ)": -0.96, "rev-vdW-DF2": -0.89, "RPBE": 0.33, "ωB97M-V on a cluster": -0.83}, "agreement": "The slab's 3 methods with dispersion agree on the sign, and span 0.12 eV, or 12% of r²SCAN+rVV10's value. RPBE, without dispersion, has the opposite sign to r²SCAN+rVV10."}, {"quantity": "reverse barrier", "definition": "The energy of the saddle less that of the path's end.", "eV": {"r²SCAN+rVV10": 1.39, "HSE06-D3(BJ)": 1.4, "rev-vdW-DF2": 1.37, "RPBE": 1.56, "ωB97M-V on a cluster": 1.56}, "agreement": "The slab's 3 methods with dispersion span 0.03 eV, or 2% of r²SCAN+rVV10's value.", "zero_point_term_to_add_eV": {"r²SCAN+rVV10": -0.1}}, {"quantity": "adsorption energy", "definition": "The energy of the path's start less that of the reactants apart. It's negative where the gas binds, before it reacts. Only places near the reacting sites were searched.", "eV": {"r²SCAN+rVV10": -1.76, "HSE06-D3(BJ)": -1.74, "rev-vdW-DF2": -1.63, "RPBE": -0.24, "ωB97M-V on a cluster": -1.74}, "agreement": "The slab's 3 methods with dispersion agree on the sign, and span 0.13 eV, or 7% of r²SCAN+rVV10's value. RPBE, without dispersion, has the same sign as r²SCAN+rVV10."}, {"quantity": "reaction energy", "definition": "The energy of the products apart less that of the reactants apart. It's negative where the step releases energy. The surface after was relaxed from this path's end, and may not be in its lowest form.", "eV": {"r²SCAN+rVV10": -2.19, "HSE06-D3(BJ)": -2.16, "rev-vdW-DF2": -2.1, "RPBE": -1.37, "ωB97M-V on a cluster": -2.17}, "agreement": "The slab's 3 methods with dispersion agree on the sign, and span 0.09 eV, or 4% of r²SCAN+rVV10's value. RPBE, without dispersion, has the same sign as r²SCAN+rVV10."}, {"quantity": "reaction energy to the lowest product found", "definition": "The same equation's energy, to the lowest product of a separate search over sites and conformers, which a learned potential proposed and DFT relaxed. No path to that product was calculated. This case's series take this value. Its route or site, before it relaxed: at an OH bonded to one Si, with that group's own hydrogen. In it O83 is bonded to Si56 and Al85; Al85 is bonded to O97, O83, C86 and O73.", "eV": {"r²SCAN+rVV10": -2.65, "HSE06-D3(BJ)": -2.59, "rev-vdW-DF2": -2.49, "RPBE": -1.7}, "agreement": "The slab's 3 methods with dispersion agree on the sign, and span 0.16 eV, or 6% of r²SCAN+rVV10's value. RPBE, without dispersion, has the same sign as r²SCAN+rVV10."}, {"quantity": "reaction energy before anything leaves", "definition": "The energy of the path's end less that of the reactants apart.", "eV": {"r²SCAN+rVV10": -2.4, "HSE06-D3(BJ)": -2.35, "rev-vdW-DF2": -2.26, "RPBE": -1.23, "ωB97M-V on a cluster": -2.39}, "agreement": "The slab's 3 methods with dispersion agree on the sign, and span 0.14 eV, or 6% of r²SCAN+rVV10's value. RPBE, without dispersion, has the same sign as r²SCAN+rVV10."}, {"quantity": "desorption energy of what leaves", "definition": "The energy of the products apart less that of the path's end. It includes the surface's relaxation afterwards, and no barrier to it was searched for.", "eV": {"r²SCAN+rVV10": 0.21, "HSE06-D3(BJ)": 0.2, "rev-vdW-DF2": 0.16, "RPBE": -0.14, "ωB97M-V on a cluster": 0.21}, "agreement": "The slab's 3 methods with dispersion agree on the sign, and span 0.05 eV, or 24% of r²SCAN+rVV10's value. RPBE, without dispersion, has the opposite sign to r²SCAN+rVV10.", "zero_point_term_to_add_eV": {"r²SCAN+rVV10": -0.02}}], "rate_constants": {"about": "log₁₀ of rates in s⁻¹ over one saddle at one site, by harmonic transition-state theory. Each takes its method's energies, and r²SCAN+rVV10's quantum vibrations of the atoms that the zero-point terms cover, with those under 50 cm⁻¹ raised to that. The spread is that of the methods with dispersion. It isn't the whole error, since tunnelling, other paths, anharmonic motion and the other atoms' entropy are left out. None is given where a barrier is too low for the theory, or from a molecule that the method binds by under 3kT. They haven't been checked against measurements, and aren't rates of growth or etching.", "tables": [{"of": "From the path's start over the saddle. The molecule can desorb instead, so this doesn't rank gases by how readily they react.", "rates": [{"celsius": 100, "log10_per_second": {"r²SCAN+rVV10": 3.6, "HSE06-D3(BJ)": 3.0, "rev-vdW-DF2": 3.6, "RPBE": 5.9, "ωB97M-V on a cluster": 1.3}, "spread_in_decades": 2.3}, {"celsius": 200, "log10_per_second": {"r²SCAN+rVV10": 5.4, "HSE06-D3(BJ)": 5.0, "rev-vdW-DF2": 5.5, "RPBE": 7.3, "ωB97M-V on a cluster": 3.6}, "spread_in_decades": 1.9}, {"celsius": 300, "log10_per_second": {"r²SCAN+rVV10": 6.7, "HSE06-D3(BJ)": 6.3, "rev-vdW-DF2": 6.7, "RPBE": 8.2, "ωB97M-V on a cluster": 5.2}, "spread_in_decades": 1.5}, {"celsius": 400, "log10_per_second": {"r²SCAN+rVV10": 7.5, "HSE06-D3(BJ)": 7.2, "rev-vdW-DF2": 7.6, "RPBE": null, "ωB97M-V on a cluster": 6.2}, "spread_in_decades": 1.4}]}, {"of": "Backwards from the path's end over the saddle. The molecule can desorb instead, so this doesn't rank gases by how readily they react.", "rates": [{"celsius": 100, "log10_per_second": {"r²SCAN+rVV10": -6.3, "HSE06-D3(BJ)": -6.4, "rev-vdW-DF2": -6.1, "RPBE": null, "ωB97M-V on a cluster": -8.6}, "spread_in_decades": 2.5}, {"celsius": 200, "log10_per_second": {"r²SCAN+rVV10": -2.8, "HSE06-D3(BJ)": -2.9, "rev-vdW-DF2": -2.6, "RPBE": null, "ωB97M-V on a cluster": -4.6}, "spread_in_decades": 2.0}, {"celsius": 300, "log10_per_second": {"r²SCAN+rVV10": -0.5, "HSE06-D3(BJ)": -0.5, "rev-vdW-DF2": null, "RPBE": null, "ωB97M-V on a cluster": -1.9}}, {"celsius": 400, "log10_per_second": {"r²SCAN+rVV10": 1.2, "HSE06-D3(BJ)": null, "rev-vdW-DF2": null, "RPBE": null, "ωB97M-V on a cluster": -0.1}}]}]}, "notes": ["HSE06-D3(BJ)'s exact exchange is on VASP's coarser grid (PRECFOCK = Fast). "], "states": {"about": "All of these are r²SCAN+rVV10's, unless a key names another method. An atom's number is its place in the cell, and a bonded neighbour is any atom within about 1.3 times the sum of the covalent radii, which at a saddle can be a mere contact. Energies count from the surface before the step, with any arriving gas far away. An imaginary wavenumber is from DFT's curvature along a direction that the optimiser's model gave, so its size is roughly a lower limit. Stiff vibrations are the harmonic ones above 1300 cm⁻¹, of the atoms around the reacting bonds alone. A slab's gap and edges are those of the whole thin slab at its k-points, surface states and underside included, so they aren't the material's own. Those points omit Γ, so they can overstate even the slab's gap, and serve only to compare states. Where a molecule has no bound empty level, its LUMO is a state of its box. The dipole is the whole cell's, and is positive where its positive end is on top. Bader's charges are left out where their basins were doubtful, and on a slab with covalent bonds between like atoms, where their signs can mislead. Hirshfeld's are on another scale, and are usually several times smaller. ", "in_order": [{"state": "the surface before the step", "is": "a minimum", "lengths_Å": {"O81–H82": 0.96}, "stiff_vibrations_per_cm": [3783, 3785], "bonded_neighbours_Å": {"O75": "H76 0.96, Si50 1.67", "O81": "H82 0.96, Si55 1.67", "H82": "O81 0.96"}, "hirshfeld_charges_e": {"O75": -0.3, "O81": -0.3, "H82": 0.17}, "gap_eV": {"r²SCAN+rVV10": 1.55, "HSE06-D3(BJ)": 1.99}, "band_edges_from_the_vacuum_eV": {"r²SCAN+rVV10": {"highest_filled": -4.94, "lowest_empty": -3.39}, "HSE06-D3(BJ)": {"highest_filled": -5.25, "lowest_empty": -3.26}}, "dipole_e_Å": 0.22}, {"state": "the arriving gas", "is": "a molecule of AlC₅H₁₃O", "lengths_Å": {"Al85–C86": 1.94}, "bonded_neighbours_Å": {"Al85": "O97 1.70, C86 1.94, C90 1.95", "C86": "H88 1.09, H89 1.10, H87 1.10, Al85 1.94"}, "hirshfeld_charges_e": {"Al85": 0.59, "C86": -0.27}, "homo_lumo_gap_eV": {"r²SCAN+rVV10": 5.95, "HSE06-D3(BJ)": 6.39}}, {"state": "the path's start", "is": "a minimum", "energy_eV": -1.76, "lengths_Å": {"H82–C86": 2.92, "Al85–O81": 1.93, "O81–H82": 0.98, "Al85–C86": 1.96, "Al85–O75": 3.64}, "bonded_neighbours_Å": {"O75": "H76 1.01, Si50 1.64", "O81": "H82 0.98, Si55 1.73, Al85 1.93", "H82": "O81 0.98", "Al85": "O97 1.76, O81 1.93, C86 1.96, C90 1.96", "C86": "H87 1.10, H88 1.10, H89 1.10, Al85 1.96"}, "hirshfeld_charges_e": {"O75": -0.3, "O81": -0.21, "H82": 0.16, "Al85": 0.46, "C86": -0.28}, "gap_eV": {"r²SCAN+rVV10": 1.57, "HSE06-D3(BJ)": 2.01}, "dipole_e_Å": 0.01}, {"state": "the saddle", "is": "a saddle", "energy_eV": -1.01, "lengths_Å": {"H82–C86": 1.51, "Al85–O81": 1.84, "O81–H82": 1.17, "Al85–C86": 2.09, "Al85–O75": 3.51}, "angles_deg": {"O81–H82–C86": 149, "Al85–C86–H82": 58, "H82–O81–Al85": 71, "C86–Al85–O81": 82}, "imaginary_wavenumber_per_cm": 1149, "bonded_neighbours_Å": {"O75": "H76 1.00, Si50 1.65", "O81": "H82 1.17, Si55 1.68, Al85 1.84", "H82": "O81 1.17, Al85 1.83", "Al85": "O97 1.73, O81 1.84, H82 1.83, C90 1.94, C86 2.09", "C86": "H89 1.09, H88 1.10, H87 1.10, Al85 2.09"}, "hirshfeld_charges_e": {"O75": -0.3, "O81": -0.26, "H82": 0.1, "Al85": 0.5, "C86": -0.22}, "gap_eV": {"r²SCAN+rVV10": 1.54, "HSE06-D3(BJ)": 1.99}, "dipole_e_Å": 0.27}, {"state": "the path's end", "is": "a minimum", "energy_eV": -2.4, "lengths_Å": {"H82–C86": 1.09, "Al85–O81": 1.7, "O81–H82": 2.49, "Al85–C86": 2.91, "Al85–O75": 3.43}, "bonded_neighbours_Å": {"O75": "H76 0.98, Si50 1.66", "O81": "Si55 1.64, Al85 1.70", "H82": "C86 1.09", "Al85": "O81 1.70, O97 1.72, C90 1.92", "C86": "H89 1.09, H87 1.09, H82 1.09, H88 1.10"}, "hirshfeld_charges_e": {"O75": -0.3, "O81": -0.36, "H82": 0.05, "Al85": 0.58, "C86": -0.14}, "gap_eV": {"r²SCAN+rVV10": 1.53, "HSE06-D3(BJ)": 1.97}, "dipole_e_Å": 0.49}, {"state": "the surface after the step", "is": "a minimum", "lengths_Å": {"Al85–O81": 1.69, "Al85–O75": 3.46}, "stiff_vibrations_per_cm": [1433, 1435, 3020, 3095, 3118, 3318], "bonded_neighbours_Å": {"O75": "H76 0.98, Si50 1.66", "O81": "Si55 1.64, Al85 1.69", "Al85": "O81 1.69, O97 1.72, C90 1.92"}, "hirshfeld_charges_e": {"O75": -0.31, "O81": -0.37, "Al85": 0.63}, "gap_eV": {"r²SCAN+rVV10": 1.53, "HSE06-D3(BJ)": 1.97}, "band_edges_from_the_vacuum_eV": {"r²SCAN+rVV10": {"highest_filled": -4.6, "lowest_empty": -3.08}, "HSE06-D3(BJ)": {"highest_filled": -4.91, "lowest_empty": -2.94}}, "dipole_e_Å": 0.42}, {"state": "the leaving gas", "is": "a molecule of CH₄", "lengths_Å": {"H82–C86": 1.09}, "bonded_neighbours_Å": {"H82": "C86 1.09", "C86": "H87 1.09, H88 1.09, H82 1.09, H89 1.09"}, "hirshfeld_charges_e": {"H82": 0.04, "C86": -0.16}, "homo_lumo_gap_eV": {"r²SCAN+rVV10": 9.68, "HSE06-D3(BJ)": 10.15}}]}, "structures": {"about": "Positions in Å of the reacting groups and the atoms that hold them, with the vacuum along +z. The slab is periodic in its plane, so two bonded atoms may be printed a cell apart. The minima and saddles are r²SCAN+rVV10's.", "the path's start": "Si50 5.91 7.57 14.99; Si55 8.72 10.39 14.88; O75 5.35 7.75 16.52; H76 6.05 8.15 17.13; O81 8.48 11.05 16.46; H82 9.10 11.79 16.66; Al85 7.24 10.56 17.86; C86 7.98 11.60 19.35; H87 9.06 11.48 19.50; H88 7.50 11.36 20.30; H89 7.80 12.68 19.19; C90 5.45 10.95 17.17; H91 5.39 10.93 16.08; H92 5.08 11.93 17.48; H93 4.72 10.21 17.53; C94 7.54 6.77 19.08; C95 8.30 7.84 18.31; C96 9.39 8.47 19.15; O97 7.37 8.80 17.82; H98 8.22 5.98 19.41; H99 6.76 6.32 18.46; H100 7.07 7.21 19.96; H101 8.77 7.36 17.43; H102 9.93 9.23 18.58; H103 8.97 8.94 20.04; H104 10.11 7.71 19.46", "the saddle": "Si50 5.92 7.59 14.99; Si55 8.67 10.37 14.91; O75 5.33 7.84 16.51; H76 5.95 8.18 17.21; O81 8.20 10.83 16.45; H82 8.66 11.35 17.39; Al85 7.12 10.52 17.91; C86 8.54 11.74 18.84; H87 9.61 11.93 18.69; H88 8.51 11.20 19.80; H89 8.07 12.72 18.98; C90 5.31 11.20 17.90; H91 4.93 11.24 16.87; H92 5.21 12.21 18.31; H93 4.63 10.54 18.45; C94 7.60 6.58 18.97; C95 8.17 7.84 18.33; C96 9.38 8.36 19.09; O97 7.14 8.82 18.26; H98 8.35 5.78 18.98; H99 6.73 6.23 18.41; H100 7.30 6.80 19.99; H101 8.49 7.60 17.30; H102 9.82 9.23 18.60; H103 9.10 8.63 20.11; H104 10.16 7.59 19.14", "the path's end": "Si50 5.92 7.61 14.97; Si55 8.65 10.38 14.97; O75 5.32 7.89 16.49; H76 5.93 8.17 17.21; O81 8.20 10.82 16.48; H82 9.08 12.07 18.45; Al85 7.14 10.50 17.77; C86 8.92 11.99 19.53; H87 9.90 11.91 20.01; H88 8.35 11.10 19.82; H89 8.39 12.87 19.89; C90 5.71 11.65 18.35; H91 4.84 11.56 17.69; H92 5.99 12.70 18.37; H93 5.38 11.36 19.36; C94 7.62 6.63 18.95; C95 8.17 7.89 18.31; C96 9.41 8.40 19.01; O97 7.13 8.89 18.34; H98 8.37 5.83 18.91; H99 6.73 6.28 18.43; H100 7.37 6.82 20.00; H101 8.42 7.68 17.26; H102 9.80 9.30 18.52; H103 9.19 8.63 20.06; H104 10.20 7.64 18.99"}, "run_times": ["search for the step's paths with the learned potential PET-MAD and D3(BJ) (104 atoms): 3,538 s on 16 vCPUs (AMD EPYC).", "first guesses at the step's saddles with the learned potential PET-MAD and D3(BJ) (104 atoms): 349 s on 16 vCPUs (AMD EPYC).", "searches for saddles and their ends with a learned potential, and not DFT, 3 runs (104 atoms): 42 to 190 s each on one shared H100.", "relaxations with a learned potential, and not DFT, 2 runs (99 to 104 atoms): 52 to 66 s each on one shared H100.", "checks of the proposed structures with the learned potential PET-MAD and D3(BJ), 2 runs (104 atoms): 55 to 243 s each on 8 vCPUs (AMD EPYC).", "search for the lowest product with the learned potential PET-MAD and D3(BJ) (104 atoms): 620 s on 16 vCPUs (AMD EPYC).", "single points of a molecule or a capped cluster in HSE06-D3(BJ), ωB97M-V, r²SCAN+rVV10, in a triple-zeta basis, in PySCF, 3 runs (5 to 20 atoms): 11 to 137 s each on 8 vCPUs (AMD EPYC, Intel Xeon).", "single points of a molecule or a capped cluster in HSE06-D3(BJ), ωB97M-V, r²SCAN+rVV10, in a triple-zeta basis, in PySCF, 4 runs (28 to 33 atoms): 229 to 317 s each on 16 vCPUs (AMD EPYC, Intel Xeon)."]}